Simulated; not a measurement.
{"formula": "Co3Al2Si3O12", "space_group": "Ia-3d", "property": "the elastic constants, and the bulk, shear and Young's moduli", "method": {"name": "small strains, starting from the crystal as relaxed in PBEsol", "program": "our DFT code", "run_in": "PBEsol", "as_run": ["Our DFT code strained the relaxed crystal, in PBEsol."], "in_general": "The cell is strained slightly along each independent direction, its atoms are relaxed, and the elastic constants are read from the stresses, in the ground state's own method and magnetic order. The moduli are Hill's means for a dense polycrystal at 0 K. They say how a perfect crystal gives at first, and nothing of when it yields or breaks. Our DFT code, VASP or ABINIT gives the forces and stresses, and our own scripts fit the constants to them. Outside our DFT code they also relax the atoms, and they correct VASP's stress for its cutoff."}, "notes": ["Our DFT code strained the relaxed crystal, in PBEsol."], "structure": {"cell": {"a": 11.416}, "sites": [["Co", "24c", 0.125, 0, 0.25], ["Al", "16a", 0, 0, 0], ["Si", "24d", 0.375, 0, 0.25], ["O", "96h", 0.0332, 0.0533, 0.6528]], "relaxed_in": "PBEsol", "starting_structure": "a measured one from the Crystallography Open Database"}, "values": {"bulk_modulus_in_GPa": 180, "shear_modulus_in_GPa": 86, "Young's_modulus_in_GPa": 222}, "notes_on_the_results": {"notes": ["Elastic constants in GPa (atoms relaxed under strains of about 1%): C₁₁ = 298, C₁₂ = 120, C₄₄ = 83.9.", "A polycrystal, by Hill's mean: bulk modulus 180 GPa, shear modulus 85.9 GPa, Young's modulus 222 GPa, Poisson's ratio 0.29."]}, "run_times": {"this_calculation": ["Our DFT code, PBEsol relaxation in a fixed cell for the elastic constants, 3 runs (80 atoms, 5×5×5 k-mesh, spin-polarised): from 1.8 min (2 steps) to 18 min (5 steps) on 16 vCPUs (Intel Xeon), summing to 33 min."]}}